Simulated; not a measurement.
{"series": "Core levels after adsorption of BuSH on hydroxylated crystalline oxides", "what_changes": "the oxide", "about": "These values are gathered from the members' own records, and the series may have further members that aren't given here. A pair of members is compared in the methods that have both. The methods disagree on it if two put it in opposite orders, each by more than any stated margin, and it's otherwise too close to tell if one is within that margin. Signs are counted likewise. A percentage is null where the mean size is within the margin. Agreement between methods doesn't show that they're right.", "quantities": [{"quantity": "S 2p3/2 binding energy from the clean face's vacuum level, in eV", "methods_and_checks": ["Plane-wave PAW DFT in VASP 6.6.1, as the difference of total energies with and without a core hole, corrected on a surface for the hole's periodic images. Each functional takes the same structure, which r²SCAN+rVV10 in our DFT code relaxed, mostly from a learned potential's proposal. Each element's binding energies are tied to one measured line, so the functionals' agreement on their size shows little, and it's their changes between members that test them. The runs have a frozen core, and on our test molecules r²SCAN's 2p shifts of Al, Si, P and S were on average 6 to 7% larger than all-electron PySCF's, by up to 0.6 eV, and some metals' were off by as large a share or more. A small shift whose initial- and final-state parts nearly cancel can be off by a larger one. A member with unlike atoms of an element gives the sort that its note names. Unless the quantity names an element, that atom can be of another element from one member to the next, as the one that binds comes first. Outside metals each face has its own zero, its vacuum level, so a change of binding energy between faces includes that of their potentials, and spectra wouldn't show it as it stands. Members can differ in their site and coverage, and their own records have the known errors."], "members": [{"member": "α-cristobalite SiO₂(101) with 4.9 single silanols per nm²", "note": "2p3/2 of S in BuSH (which has no bond to the surface), bonded to H and C; its sort is unchecked against measurements", "r²SCAN": 169.01, "HSE06": 169.03, "PBEsol": 169.0}, {"member": "hydroxylated monoclinic ZrO₂(-111), with 4.5 bridging OH per nm²", "note": "2p3/2 of S in BuSH, bonded to H and C, and to Zr of the surface; its sort is unchecked against measurements", "r²SCAN": 167.56, "HSE06": 167.63, "PBEsol": 167.59}, {"member": "hydroxylated monoclinic HfO₂(-111), with 2.3 terminal OH and 2.3 bridging OH per nm²", "note": "2p3/2 of S in BuSH, bonded to H and C, and to Hf of the surface; its sort is unchecked against measurements", "r²SCAN": 168.23, "HSE06": 168.3, "PBEsol": 168.22}], "agreement": {"margin": 0.1, "all methods": {"on_each_member's_sign": {"agree": 3, "disagree": 0}, "on_each_pair's_order": {"agree": 3, "disagree": 0}}, "HSE06 against r²SCAN": {"on_each_member's_sign": {"agree": 3, "disagree": 0}, "on_each_pair's_order": {"agree": 3, "disagree": 0}, "mean_difference": 0.0533, "mean_absolute_difference_as_percent_of_the_mean_size": 0.0, "mean_absolute_difference_in_changes_between_members_as_percent_of_their_mean_size": 3.4}, "PBEsol against r²SCAN": {"on_each_member's_sign": {"agree": 3, "disagree": 0}, "on_each_pair's_order": {"agree": 3, "disagree": 0}, "mean_difference": 0.00333, "mean_absolute_difference_as_percent_of_the_mean_size": 0.0, "mean_absolute_difference_in_changes_between_members_as_percent_of_their_mean_size": 2.8}}}, {"quantity": "shift from free BuSH's S bonded to H and C, in eV", "methods_and_checks": ["Plane-wave PAW DFT in VASP 6.6.1, as the difference of total energies with and without a core hole, corrected on a surface for the hole's periodic images. Each functional takes the same structure, which r²SCAN+rVV10 in our DFT code relaxed, mostly from a learned potential's proposal. Each element's binding energies are tied to one measured line, so the functionals' agreement on their size shows little, and it's their changes between members that test them. The runs have a frozen core, and on our test molecules r²SCAN's 2p shifts of Al, Si, P and S were on average 6 to 7% larger than all-electron PySCF's, by up to 0.6 eV, and some metals' were off by as large a share or more. A small shift whose initial- and final-state parts nearly cancel can be off by a larger one. A member with unlike atoms of an element gives the sort that its note names. Unless the quantity names an element, that atom can be of another element from one member to the next, as the one that binds comes first. Outside metals each face has its own zero, its vacuum level, so a change of binding energy between faces includes that of their potentials, and spectra wouldn't show it as it stands. Members can differ in their site and coverage, and their own records have the known errors."], "members": [{"member": "α-cristobalite SiO₂(101) with 4.9 single silanols per nm²", "note": "2p3/2 of S in BuSH (which has no bond to the surface), bonded to H and C; counted from free BuSH's S bonded to H and C; its sort is unchecked against measurements", "r²SCAN": -0.03, "HSE06": -0.04, "PBEsol": -0.08}, {"member": "hydroxylated monoclinic ZrO₂(-111), with 4.5 bridging OH per nm²", "note": "2p3/2 of S in BuSH, bonded to H and C, and to Zr of the surface; counted from free BuSH's S bonded to H and C; its sort is unchecked against measurements", "r²SCAN": -1.48, "HSE06": -1.44, "PBEsol": -1.49}, {"member": "hydroxylated monoclinic HfO₂(-111), with 2.3 terminal OH and 2.3 bridging OH per nm²", "note": "2p3/2 of S in BuSH, bonded to H and C, and to Hf of the surface; counted from free BuSH's S bonded to H and C; its sort is unchecked against measurements", "r²SCAN": -0.81, "HSE06": -0.77, "PBEsol": -0.87}], "agreement": {"margin": 0.1, "all methods": {"on_each_member's_sign": {"agree": 2, "disagree": 0, "too_close_to_tell": 1}, "on_each_pair's_order": {"agree": 3, "disagree": 0}}, "HSE06 against r²SCAN": {"on_each_member's_sign": {"agree": 2, "disagree": 0, "too_close_to_tell": 1}, "on_each_pair's_order": {"agree": 3, "disagree": 0}, "mean_difference": 0.0233, "mean_absolute_difference_as_percent_of_the_mean_size": 3.9, "mean_absolute_difference_in_changes_between_members_as_percent_of_their_mean_size": 3.4}, "PBEsol against r²SCAN": {"on_each_member's_sign": {"agree": 2, "disagree": 0, "too_close_to_tell": 1}, "on_each_pair's_order": {"agree": 3, "disagree": 0}, "mean_difference": -0.04, "mean_absolute_difference_as_percent_of_the_mean_size": 5.2, "mean_absolute_difference_in_changes_between_members_as_percent_of_their_mean_size": 3.4}}}, {"quantity": "C 1s binding energy from the clean face's vacuum level, in eV", "methods_and_checks": ["Plane-wave PAW DFT in VASP 6.6.1, as the difference of total energies with and without a core hole, corrected on a surface for the hole's periodic images. Each functional takes the same structure, which r²SCAN+rVV10 in our DFT code relaxed, mostly from a learned potential's proposal. Each element's binding energies are tied to one measured line, so the functionals' agreement on their size shows little, and it's their changes between members that test them. The runs have a frozen core, and on our test molecules r²SCAN's 2p shifts of Al, Si, P and S were on average 6 to 7% larger than all-electron PySCF's, by up to 0.6 eV, and some metals' were off by as large a share or more. A small shift whose initial- and final-state parts nearly cancel can be off by a larger one. A member with unlike atoms of an element gives the sort that its note names. Unless the quantity names an element, that atom can be of another element from one member to the next, as the one that binds comes first. Outside metals each face has its own zero, its vacuum level, so a change of binding energy between faces includes that of their potentials, and spectra wouldn't show it as it stands. Members can differ in their site and coverage, and their own records have the known errors."], "members": [{"member": "α-cristobalite SiO₂(101) with 4.9 single silanols per nm²", "note": "1s of C in BuSH (which has no bond to the surface), bonded to 2 H, C and S; its sort is unchecked against measurements", "r²SCAN": 291.0, "HSE06": 291.02, "PBEsol": 290.99}, {"member": "hydroxylated monoclinic ZrO₂(-111), with 4.5 bridging OH per nm²", "note": "1s of C in BuSH, bonded to 2 H, C and S; its sort is unchecked against measurements", "r²SCAN": 290.11, "HSE06": 290.17, "PBEsol": 290.1}, {"member": "hydroxylated monoclinic HfO₂(-111), with 2.3 terminal OH and 2.3 bridging OH per nm²", "note": "1s of C in BuSH, bonded to 2 H, C and S; its sort is unchecked against measurements", "r²SCAN": 290.51, "HSE06": 290.57, "PBEsol": 290.48}], "agreement": {"margin": 0.1, "all methods": {"on_each_member's_sign": {"agree": 3, "disagree": 0}, "on_each_pair's_order": {"agree": 3, "disagree": 0}}, "HSE06 against r²SCAN": {"on_each_member's_sign": {"agree": 3, "disagree": 0}, "on_each_pair's_order": {"agree": 3, "disagree": 0}, "mean_difference": 0.0467, "mean_absolute_difference_as_percent_of_the_mean_size": 0.0, "mean_absolute_difference_in_changes_between_members_as_percent_of_their_mean_size": 4.5}, "PBEsol against r²SCAN": {"on_each_member's_sign": {"agree": 3, "disagree": 0}, "on_each_pair's_order": {"agree": 3, "disagree": 0}, "mean_difference": -0.0167, "mean_absolute_difference_as_percent_of_the_mean_size": 0.0, "mean_absolute_difference_in_changes_between_members_as_percent_of_their_mean_size": 2.2}}}, {"quantity": "shift from free BuSH's C bonded to 2 H, C and S, in eV", "methods_and_checks": ["Plane-wave PAW DFT in VASP 6.6.1, as the difference of total energies with and without a core hole, corrected on a surface for the hole's periodic images. Each functional takes the same structure, which r²SCAN+rVV10 in our DFT code relaxed, mostly from a learned potential's proposal. Each element's binding energies are tied to one measured line, so the functionals' agreement on their size shows little, and it's their changes between members that test them. The runs have a frozen core, and on our test molecules r²SCAN's 2p shifts of Al, Si, P and S were on average 6 to 7% larger than all-electron PySCF's, by up to 0.6 eV, and some metals' were off by as large a share or more. A small shift whose initial- and final-state parts nearly cancel can be off by a larger one. A member with unlike atoms of an element gives the sort that its note names. Unless the quantity names an element, that atom can be of another element from one member to the next, as the one that binds comes first. Outside metals each face has its own zero, its vacuum level, so a change of binding energy between faces includes that of their potentials, and spectra wouldn't show it as it stands. Members can differ in their site and coverage, and their own records have the known errors."], "members": [{"member": "α-cristobalite SiO₂(101) with 4.9 single silanols per nm²", "note": "1s of C in BuSH (which has no bond to the surface), bonded to 2 H, C and S; counted from free BuSH's C bonded to 2 H, C and S; its sort is unchecked against measurements", "r²SCAN": -0.29, "HSE06": -0.29, "PBEsol": -0.34}, {"member": "hydroxylated monoclinic ZrO₂(-111), with 4.5 bridging OH per nm²", "note": "1s of C in BuSH, bonded to 2 H, C and S; counted from free BuSH's C bonded to 2 H, C and S; its sort is unchecked against measurements", "r²SCAN": -1.17, "HSE06": -1.14, "PBEsol": -1.22}, {"member": "hydroxylated monoclinic HfO₂(-111), with 2.3 terminal OH and 2.3 bridging OH per nm²", "note": "1s of C in BuSH, bonded to 2 H, C and S; counted from free BuSH's C bonded to 2 H, C and S; its sort is unchecked against measurements", "r²SCAN": -0.77, "HSE06": -0.74, "PBEsol": -0.85}], "agreement": {"margin": 0.1, "all methods": {"on_each_member's_sign": {"agree": 3, "disagree": 0}, "on_each_pair's_order": {"agree": 3, "disagree": 0}}, "HSE06 against r²SCAN": {"on_each_member's_sign": {"agree": 3, "disagree": 0}, "on_each_pair's_order": {"agree": 3, "disagree": 0}, "mean_difference": 0.02, "mean_absolute_difference_as_percent_of_the_mean_size": 2.7, "mean_absolute_difference_in_changes_between_members_as_percent_of_their_mean_size": 3.4}, "PBEsol against r²SCAN": {"on_each_member's_sign": {"agree": 3, "disagree": 0}, "on_each_pair's_order": {"agree": 3, "disagree": 0}, "mean_difference": -0.06, "mean_absolute_difference_as_percent_of_the_mean_size": 8.1, "mean_absolute_difference_in_changes_between_members_as_percent_of_their_mean_size": 3.4}}}, {"quantity": "shift from free BuSH's C bonded to 3 H and C, in eV", "methods_and_checks": ["Plane-wave PAW DFT in VASP 6.6.1, as the difference of total energies with and without a core hole, corrected on a surface for the hole's periodic images. Each functional takes the same structure, which r²SCAN+rVV10 in our DFT code relaxed, mostly from a learned potential's proposal. Each element's binding energies are tied to one measured line, so the functionals' agreement on their size shows little, and it's their changes between members that test them. The runs have a frozen core, and on our test molecules r²SCAN's 2p shifts of Al, Si, P and S were on average 6 to 7% larger than all-electron PySCF's, by up to 0.6 eV, and some metals' were off by as large a share or more. A small shift whose initial- and final-state parts nearly cancel can be off by a larger one. A member with unlike atoms of an element gives the sort that its note names. Unless the quantity names an element, that atom can be of another element from one member to the next, as the one that binds comes first. Outside metals each face has its own zero, its vacuum level, so a change of binding energy between faces includes that of their potentials, and spectra wouldn't show it as it stands. Members can differ in their site and coverage, and their own records have the known errors."], "members": [{"member": "α-cristobalite SiO₂(101) with 4.9 single silanols per nm²", "note": "1s of C in BuSH (which has no bond to the surface), bonded to 3 H and C; counted from free BuSH's C bonded to 3 H and C; its sort is unchecked against measurements", "r²SCAN": -0.7, "HSE06": -0.71, "PBEsol": -0.76}, {"member": "hydroxylated monoclinic ZrO₂(-111), with 4.5 bridging OH per nm²", "note": "1s of C in BuSH, bonded to 3 H and C; counted from free BuSH's C bonded to 3 H and C; its sort is unchecked against measurements", "r²SCAN": -1.12, "HSE06": -1.11, "PBEsol": -1.18}, {"member": "hydroxylated monoclinic HfO₂(-111), with 2.3 terminal OH and 2.3 bridging OH per nm²", "note": "1s of C in BuSH, bonded to 3 H and C; counted from free BuSH's C bonded to 3 H and C; its sort is unchecked against measurements", "r²SCAN": -1.03, "HSE06": -1.02, "PBEsol": -1.1}], "agreement": {"margin": 0.1, "all methods": {"on_each_member's_sign": {"agree": 3, "disagree": 0}, "on_each_pair's_order": {"agree": 2, "disagree": 0, "too_close_to_tell": 1}}, "HSE06 against r²SCAN": {"on_each_member's_sign": {"agree": 3, "disagree": 0}, "on_each_pair's_order": {"agree": 2, "disagree": 0, "too_close_to_tell": 1}, "mean_difference": 0.00333, "mean_absolute_difference_as_percent_of_the_mean_size": 1.1, "mean_absolute_difference_in_changes_between_members_as_percent_of_their_mean_size": 4.8}, "PBEsol against r²SCAN": {"on_each_member's_sign": {"agree": 3, "disagree": 0}, "on_each_pair's_order": {"agree": 2, "disagree": 0, "too_close_to_tell": 1}, "mean_difference": -0.0633, "mean_absolute_difference_as_percent_of_the_mean_size": 6.7, "mean_absolute_difference_in_changes_between_members_as_percent_of_their_mean_size": 2.4}}}, {"quantity": "shift from free BuSH's C bonded to 2 H and 2 C, in eV", "methods_and_checks": ["Plane-wave PAW DFT in VASP 6.6.1, as the difference of total energies with and without a core hole, corrected on a surface for the hole's periodic images. Each functional takes the same structure, which r²SCAN+rVV10 in our DFT code relaxed, mostly from a learned potential's proposal. Each element's binding energies are tied to one measured line, so the functionals' agreement on their size shows little, and it's their changes between members that test them. The runs have a frozen core, and on our test molecules r²SCAN's 2p shifts of Al, Si, P and S were on average 6 to 7% larger than all-electron PySCF's, by up to 0.6 eV, and some metals' were off by as large a share or more. A small shift whose initial- and final-state parts nearly cancel can be off by a larger one. A member with unlike atoms of an element gives the sort that its note names. Unless the quantity names an element, that atom can be of another element from one member to the next, as the one that binds comes first. Outside metals each face has its own zero, its vacuum level, so a change of binding energy between faces includes that of their potentials, and spectra wouldn't show it as it stands. Members can differ in their site and coverage, and their own records have the known errors."], "members": [{"member": "α-cristobalite SiO₂(101) with 4.9 single silanols per nm²", "note": "1s of C in BuSH (which has no bond to the surface), bonded to 2 H and 2 C; counted from free BuSH's C bonded to 2 H and 2 C (the mean of 2 such atoms, at 290.67 eV in r²SCAN); its sort is unchecked against measurements", "r²SCAN": -0.43, "HSE06": -0.44, "PBEsol": -0.47}, {"member": "hydroxylated monoclinic ZrO₂(-111), with 4.5 bridging OH per nm²", "note": "1s of C in BuSH, bonded to 2 H and 2 C; counted from free BuSH's C bonded to 2 H and 2 C (the mean of 2 such atoms, at 290.67 eV in r²SCAN); its sort is unchecked against measurements", "r²SCAN": -1.03, "HSE06": -1.01, "PBEsol": -1.1}, {"member": "hydroxylated monoclinic HfO₂(-111), with 2.3 terminal OH and 2.3 bridging OH per nm²", "note": "1s of C in BuSH, bonded to 2 H and 2 C; counted from free BuSH's C bonded to 2 H and 2 C (the mean of 2 such atoms, at 290.67 eV in r²SCAN); its sort is unchecked against measurements", "r²SCAN": -0.78, "HSE06": -0.77, "PBEsol": -0.85}], "agreement": {"margin": 0.1, "all methods": {"on_each_member's_sign": {"agree": 3, "disagree": 0}, "on_each_pair's_order": {"agree": 3, "disagree": 0}}, "HSE06 against r²SCAN": {"on_each_member's_sign": {"agree": 3, "disagree": 0}, "on_each_pair's_order": {"agree": 3, "disagree": 0}, "mean_difference": 0.00667, "mean_absolute_difference_as_percent_of_the_mean_size": 1.8, "mean_absolute_difference_in_changes_between_members_as_percent_of_their_mean_size": 5.0}, "PBEsol against r²SCAN": {"on_each_member's_sign": {"agree": 3, "disagree": 0}, "on_each_pair's_order": {"agree": 3, "disagree": 0}, "mean_difference": -0.06, "mean_absolute_difference_as_percent_of_the_mean_size": 8.0, "mean_absolute_difference_in_changes_between_members_as_percent_of_their_mean_size": 5.0}}}, {"quantity": "shift from the substrate's own line, of a surface atom that the species has changed, in eV", "methods_and_checks": ["Plane-wave PAW DFT in VASP 6.6.1, as the difference of total energies with and without a core hole, corrected on a surface for the hole's periodic images. Each functional takes the same structure, which r²SCAN+rVV10 in our DFT code relaxed, mostly from a learned potential's proposal. Each element's binding energies are tied to one measured line, so the functionals' agreement on their size shows little, and it's their changes between members that test them. The runs have a frozen core, and on our test molecules r²SCAN's 2p shifts of Al, Si, P and S were on average 6 to 7% larger than all-electron PySCF's, by up to 0.6 eV, and some metals' were off by as large a share or more. A small shift whose initial- and final-state parts nearly cancel can be off by a larger one. A member with unlike atoms of an element gives the sort that its note names. Unless the quantity names an element, that atom can be of another element from one member to the next, as the one that binds comes first. Outside metals each face has its own zero, its vacuum level, so a change of binding energy between faces includes that of their potentials, and spectra wouldn't show it as it stands. Members can differ in their site and coverage, and their own records have the known errors."], "members": [{"member": "hydroxylated monoclinic ZrO₂(-111), with 4.5 bridging OH per nm²", "note": "3d5/2 of surface Zr bonded to 6 O, and to S of the species; its sort is unchecked against measurements", "r²SCAN": 0.14, "HSE06": 0.17, "PBEsol": 0.13}, {"member": "hydroxylated monoclinic HfO₂(-111), with 2.3 terminal OH and 2.3 bridging OH per nm²", "note": "4f7/2 of surface Hf bonded to 6 O, and to S of the species; its sort is unchecked against measurements", "r²SCAN": 0.07, "HSE06": 0.09, "PBEsol": 0.06}], "agreement": {"margin": 0.1, "all methods": {"on_each_member's_sign": {"agree": 1, "disagree": 0, "too_close_to_tell": 1}, "on_each_pair's_order": {"agree": 0, "disagree": 0, "too_close_to_tell": 1}}, "HSE06 against r²SCAN": {"on_each_member's_sign": {"agree": 1, "disagree": 0, "too_close_to_tell": 1}, "on_each_pair's_order": {"agree": 0, "disagree": 0, "too_close_to_tell": 1}, "mean_difference": 0.025, "mean_absolute_difference_as_percent_of_the_mean_size": 23.8, "mean_absolute_difference_in_changes_between_members_as_percent_of_their_mean_size": null}, "PBEsol against r²SCAN": {"on_each_member's_sign": {"agree": 1, "disagree": 0, "too_close_to_tell": 1}, "on_each_pair's_order": {"agree": 0, "disagree": 0, "too_close_to_tell": 1}, "mean_difference": -0.01, "mean_absolute_difference_as_percent_of_the_mean_size": 9.5, "mean_absolute_difference_in_changes_between_members_as_percent_of_their_mean_size": null}}}]}